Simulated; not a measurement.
{"formula": "Na2Sr6Rh", "space_group": "Fm-3m", "property": "orbital make-up of the electronic states", "method": {"name": "r²SCAN, with Löwdin's projections of the states", "program": "our DFT code", "known_error": "In our tests on 61 crystals, our DFT code and VASP agreed within 0.05 eV on a centre and 1 point on a share nine times in ten, but another choice of orbitals often changes a share by 10 to 60% of itself, and typically moves a centre by 0.1 eV, or by 0.3 for an early metal's d and 0.7 for a metal's p."}, "notes": ["Our DFT code projects the states on free atoms' orbitals, made orthogonal by Löwdin's method, and our own script averages over energy, so counts and shares are approximate.", "A shell's centre is the mean energy of the middle 80% of its filled states, over all its element's atoms, and its marks are the means around their 10% and 90% points. Its count includes its share of the bonds, so a formally empty shell has one too.", "Energies are from the Fermi level, and states are counted down to −12 eV. A shell may have gaps between its marks, so its centre is a mean and needn't be a level. Weight in a distant band can pull a mark far out, and the centre too.", "Densities of states are of both spins, and are converged to about 5%, except beside narrow peaks and in dips. Those at the Fermi level are averaged over about 0.1 eV, so beside a steep edge they take in its tail.", "The rest of the states lies in shells that aren't named, such as most elements' outer s, or in no orbital, as between the atoms. Most metals' empty p shells aren't projected on, so their neighbours' counts and shares take in part of that weight.", "The empty d shell of Sr is projected on for the shares, and not for the counts.", "The d shell of Sr is wide enough to take in part of the neighbours' states, so its weight at the Fermi level can be too high.", "The remaining notes are on the crystal's structure and ground state.", "r²SCAN can give a metal moments that are too large, or that the real one lacks, and can choose the wrong order."], "caution": "The crystal's structure or ground state is in some doubt; see the notes after the results.", "values": {"filled_shells": {"Rh 4d": {"electrons_per_atom": 9.2, "centre_eV": -1.95, "lower_mark_eV": -2.1, "upper_mark_eV": -1.7}}, "states_at_the_fermi_level_per_eV_per_atom": 0.62, "mean_states_per_eV_per_atom_in_ranges_from_the_fermi_level": {"−1.5 to 0 eV": 0.63, "−0.3 to 0 eV": 0.66, "0 to 0.3 eV": 0.67, "0 to 1.5 eV": 1.04}, "shares_at_the_fermi_level_percent": {"Sr 4d": 65, "Rh 4d": 2, "the rest": 33}, "states_at_the_fermi_level_per_eV_per_atom_of_its_element": {"Sr 4d": 0.61, "Rh 4d": 0.11}}, "structure": {"cell": {"a": 11.943}, "sites": [["Na", "8c", 0.25, 0.25, 0.25], ["Sr", "24e", 0.2434, 0, 0], ["Rh", "4a", 0, 0, 0]], "relaxed_in": "r²SCAN", "starting_structure": "a calculated one from the Alexandria database"}, "ground_state": {"method": "r²SCAN", "program": "our DFT code", "energy_above_hull_meV_per_atom": 10, "magnetic_order": "ferromagnetic", "kind_of_order_is_decided_in_this_method": false}, "notes_on_the_results": {"notes": ["Within 1.5 eV of the Fermi level the density of states, per eV and atom and averaged over about 0.1 eV, is highest (1.66) at +1.25 eV. Within 1.5 eV of the Fermi level it is lowest (0.45) at the lower end of that range.", "The remaining notes are on the crystal's structure and ground state.", "The magnetic order is undecided, since no order with opposed spins was tried."]}, "run_times": {"this_property": ["Our DFT code, r²SCAN single point with density of states, 4 runs (9 atoms, 10×10×10 k-mesh for the density of states, spin-polarised): from 34 s (5×5×5 k-mesh) to 1.8 min (8×8×8 k-mesh) on 16 vCPUs (Intel Xeon), summing to 4.1 min.", "Of these, the runs added for the analysis of the shells (methods run: r²SCAN) used 39 vCPU-minutes.", "Of these, the runs added for the analysis of the Fermi level (methods run: r²SCAN) used 26 vCPU-minutes.", "A calculation may also rest on runs that weren't added for it."]}}